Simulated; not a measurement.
{"series": "Cd on Si's site in 4H-SiC, at each charge, as a scatterer of heat", "what_changes": "the charge", "about": "These values are gathered from the members' own records, and the series may have further members that aren't given here. A pair of members is compared in the methods that have both. The methods disagree on it if two put it in opposite orders, each by more than any stated margin, and it's otherwise too close to tell if one is within that margin. Signs are counted likewise. A percentage is null where the mean size is within the margin. Agreement between methods doesn't show that they're right.", "quantities": [{"quantity": "the thermal resistivity that 1e20 defects per cm³ add at 300 K, in m K/kW", "methods_and_checks": ["Each value is from VASP's force constants in that method, our T-matrix for one defect, and phono3py's Boltzmann equation, with our own sum over the three lowest branches. HSE06 and PBEsol take part of their force constants from r²SCAN, so the three aren't independent. Scattering by free carriers is left out, and for dopants that give them the measured added resistivity is typically four times r²SCAN's. For other impurities r²SCAN's is typically off by a factor of 1.6, either way. Both missed our pass mark of 1.5. Defects nearly always lower the conductivity, so the tally of signs says little here."], "members": [{"member": "a charge of +1", "note": "It's at 2b (0.3333, 0.6667, 0.25).", "r²SCAN": 4.45, "HSE06": 4.43, "PBEsol": 4.79}, {"member": "a charge of −2", "note": "It's at 2b (0.3333, 0.6667, 0.25).", "r²SCAN": 4.18, "HSE06": 4.12, "PBEsol": 4.48}], "agreement": {"all methods": {"on_each_member's_sign": {"agree": 2, "disagree": 0}, "on_each_pair's_order": {"agree": 1, "disagree": 0}}, "HSE06 against r²SCAN": {"on_each_member's_sign": {"agree": 2, "disagree": 0}, "on_each_pair's_order": {"agree": 1, "disagree": 0}, "mean_difference": -0.04, "mean_absolute_difference_as_percent_of_the_mean_size": 0.9, "mean_absolute_difference_in_changes_between_members_as_percent_of_their_mean_size": 14.8}, "PBEsol against r²SCAN": {"on_each_member's_sign": {"agree": 2, "disagree": 0}, "on_each_pair's_order": {"agree": 1, "disagree": 0}, "mean_difference": 0.32, "mean_absolute_difference_as_percent_of_the_mean_size": 7.4, "mean_absolute_difference_in_changes_between_members_as_percent_of_their_mean_size": 14.8}}}, {"quantity": "the fall in the conductivity, as a mean over directions, at 300 K with 1e20 defects per cm³, in per cent", "methods_and_checks": ["Each value is from VASP's force constants in that method, our T-matrix for one defect, and phono3py's Boltzmann equation, with our own sum over the three lowest branches. HSE06 and PBEsol take part of their force constants from r²SCAN, so the three aren't independent. Scattering by free carriers is left out, and for dopants that give them the measured added resistivity is typically four times r²SCAN's. For other impurities r²SCAN's is typically off by a factor of 1.6, either way. Both missed our pass mark of 1.5. Defects nearly always lower the conductivity, so the tally of signs says little here."], "members": [{"member": "a charge of +1", "note": "It's at 2b (0.3333, 0.6667, 0.25).", "r²SCAN": 64.7, "HSE06": 66.8, "PBEsol": 66.5}, {"member": "a charge of −2", "note": "It's at 2b (0.3333, 0.6667, 0.25).", "r²SCAN": 63.3, "HSE06": 65.1, "PBEsol": 65.0}], "agreement": {"margin": 1.0, "all methods": {"on_each_member's_sign": {"agree": 2, "disagree": 0}, "on_each_pair's_order": {"agree": 1, "disagree": 0}}, "HSE06 against r²SCAN": {"on_each_member's_sign": {"agree": 2, "disagree": 0}, "on_each_pair's_order": {"agree": 1, "disagree": 0}, "mean_difference": 1.95, "mean_absolute_difference_as_percent_of_the_mean_size": 3.0, "mean_absolute_difference_in_changes_between_members_as_percent_of_their_mean_size": 21.4}, "PBEsol against r²SCAN": {"on_each_member's_sign": {"agree": 2, "disagree": 0}, "on_each_pair's_order": {"agree": 1, "disagree": 0}, "mean_difference": 1.75, "mean_absolute_difference_as_percent_of_the_mean_size": 2.7, "mean_absolute_difference_in_changes_between_members_as_percent_of_their_mean_size": 7.1}}}, {"quantity": "the guest's mean stiffness against being moved alone, as a change in per cent from that of the atom that it replaces", "methods_and_checks": ["Each value is from VASP's force constants in that method, our T-matrix for one defect, and phono3py's Boltzmann equation, with our own sum over the three lowest branches. HSE06 and PBEsol take part of their force constants from r²SCAN, so the three aren't independent. Scattering by free carriers is left out, and for dopants that give them the measured added resistivity is typically four times r²SCAN's. For other impurities r²SCAN's is typically off by a factor of 1.6, either way. Both missed our pass mark of 1.5."], "members": [{"member": "a charge of +1", "note": "It's at 2b (0.3333, 0.6667, 0.25).", "r²SCAN": -52.0, "HSE06": -53.0, "PBEsol": -50.0}, {"member": "a charge of −2", "note": "It's at 2b (0.3333, 0.6667, 0.25).", "r²SCAN": -39.0, "HSE06": -38.0, "PBEsol": -38.0}], "agreement": {"margin": 2.0, "all methods": {"on_each_member's_sign": {"agree": 2, "disagree": 0}, "on_each_pair's_order": {"agree": 1, "disagree": 0}}, "HSE06 against r²SCAN": {"on_each_member's_sign": {"agree": 2, "disagree": 0}, "on_each_pair's_order": {"agree": 1, "disagree": 0}, "mean_difference": 0.0, "mean_absolute_difference_as_percent_of_the_mean_size": 2.2, "mean_absolute_difference_in_changes_between_members_as_percent_of_their_mean_size": 15.4}, "PBEsol against r²SCAN": {"on_each_member's_sign": {"agree": 2, "disagree": 0}, "on_each_pair's_order": {"agree": 1, "disagree": 0}, "mean_difference": 1.5, "mean_absolute_difference_as_percent_of_the_mean_size": 3.3, "mean_absolute_difference_in_changes_between_members_as_percent_of_their_mean_size": 7.7}}}]}